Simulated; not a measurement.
{"formula": "MgBeSe2", "space_group": "I-42d", "property": "point defect", "of": {"defect": "Li on Mg's site"}, "method": {"name": "r²SCAN supercell at one k-point, searched from several starting structures in PBEsol, corrected for its size, and set against HSE06's band edges", "program": "VASP 6.6.1, with our DFT code for the band edges and the permittivity, and pydefect 0.10.1 for the correction", "known_error": "Twenty-four acceptors' levels were 0.26 eV from measured ones on average, and mostly too deep, and localised holes were up to 0.8 eV too deep; formation energies were 0.5 eV off for Schottky and Frenkel pairs, nearly all in halides, and a like calculation of neutral oxygen vacancies was 0.8 eV off."}, "notes": ["Charges from +3 to −1 were calculated, in a supercell of 48 atoms whose images lie 10.4 Å apart. There, at one mean-value k-point, away from Γ, VASP relaxed 14 defect structures with PBEsol, and then, with r²SCAN, the best at each charge that the defect held. A relaxation stops, often at its first step in the second functional, once it is predicted to gain under 4 meV more in the first or 8 meV in the second, and that gain is counted. One that runs out of steps may have up to 50 meV left. The size correction (after Kumagai and Oba) uses a static permittivity of 7.5 to 7.7 by axis.", "The remaining notes are on the crystal's structure and ground state.", "The gap in r²SCAN is typically 20 to 30% too narrow, by our tests."], "caution": "Some of these results are doubtful; see the notes after them.", "structure": {"cell": {"a": 5.644, "c": 10.715}, "sites": [["Mg", "4a", 0, 0, 0], ["Be", "4b", 0, 0, 0.5], ["Se", "8d", 0.2962, 0.25, 0.125]], "relaxed_in": "r²SCAN", "starting_structure": "a calculated one from the Alexandria database"}, "values": {"host_band_gap_eV": 3.65, "stable_charges": [0, -1], "further_charges_may_be_stable": true, "transition_levels": [{"charges": "0/-1", "above_valence_band_eV": 0.78, "below_conduction_band_eV": 2.87, "kind": "hole localised at the defect"}], "formation_energy_with_fermi_level_at_valence_band_top_eV": {"+1": 1.23, "0": 0.82, "-1": 1.6}, "formation_energy_with_fermi_level_in_mid_gap_eV": -0.22, "growth_for_these_energies": {"favours_the_defect": "most", "chemical_potentials_from_elements_at_0_K_eV": {"Li": -2.13, "Mg": -2.91}, "in_equilibrium_with": ["the phases into which the crystal would decompose, in its place", "solid MgSe from the Materials Project", "solid Li₂Se from the Materials Project", "solid MgSe₂ from the Materials Project"]}, "unpaired_electrons": {"0": 1, "-1": 0}, "capture_of_a_carrier": {"charge_before": 0, "captures": "electron", "zero_phonon_line_eV": 2.86, "relaxation_energy_eV": 0.52, "mean_phonon_energy_meV": 40, "huang_rhys_factor": 12.9, "classical_barrier_to_nonradiative_capture_eV": 2.64, "emission_peak_if_radiative_eV": 2.34, "emission_width_at_300_K_eV": 0.42}}, "ground_state": {"method": "r²SCAN", "program": "our DFT code", "energy_above_hull_meV_per_atom": 44, "magnetic_order": "none"}, "notes_on_the_results": {"notes": ["Aligned by the mean electrostatic potential, HSE06's valence-band top lies 0.34 eV below r²SCAN's, and its conduction-band bottom 0.06 eV above r²SCAN's, whose gap is 3.26 eV with the supercell's settings. Unless it is said below, a deep level stays put while those edges move, so its depth changes by that edge's shift.", "At the level (0/−1) the hole is localised on a single Se (one with 2 Be, 1 Li and 1 Mg neighbours). Its energy is taken from the orbital that it empties, in the distorted cell with that orbital filled, since r²SCAN would spread it out, and moves with the valence-band top from r²SCAN to HSE06. It isn't known whether the defect can turn positive, since no starting structure put a second hole into the first one's distortion.", "At a charge of −1, it has 4 Se at 2.52 Å, where Mg had 4 Se at 2.57 Å. At a charge of 0 the defect has the localised hole. 57% of its orbital is on one Se, with 14% on another Se nearby. The first Se's 2 bonds to Be, of 2.23 Å, lengthen by between 0.05 and 0.07 Å, its bond to Li, of 2.52 Å, lengthens by 0.40 Å, and its bond to Mg, of 2.53 Å, lengthens by 0.09 Å. The Se moves 0.28 Å relative to those neighbours.", "At a charge of +1 it or the atoms near it can rearrange, but the best such structure that was found misses being stable by 0.41 eV where it comes nearest: it has 4 Se at 2.49 to 2.55 Å, where Mg had 4 Se at 2.57 Å, and one Mg atom has moved 0.8 Å towards the defect's site, and two Se have formed a bond of 2.43 Å.", "These energies put the crystal 44 meV per atom above its competing phases of other formulas, so it is taken as level with them, which narrows the chemical potentials' range or fixes them.", "At a charge of 0 the defect can capture an electron from the conduction-band bottom, which frees 2.86 eV. The atoms then move, by 2.7 amu^½ Å in mass-weighted distance, and give 0.52 eV to phonons, so the emission peaks at 2.34 eV. Of that relaxation, 0.13 eV is the correction for the cell's size, mostly for the ions' polarisation beyond it. The motion and its forces are only those within the cell. By the forces that set off that motion, the phonons' mean energy is 40 meV, and so the Huang–Rhys factor is 13. That makes the band 0.34 eV wide at half its height in the cold, and 0.42 eV at 300 K. The two states' parabolas cross 2.6 eV up, which is the classical barrier to capture without light. Any error in HSE06's gap passes into these energies. Stiff modes rule the phonons' mean energy, so the Huang–Rhys factor is a lower bound. In our tests in GaN, this method's emission peaks were 0.15 to 0.9 eV too low.", "With the Fermi level less than 2.04 eV below the conduction-band bottom its energy is below zero, so it would form until it had pushed the Fermi level back.", "Only the nearest neighbours are listed, so longer bonds may be left out. HSE06 often makes so wide a gap too narrow, by a few tenths of an eV or, in the widest, by over 2 eV, so levels may lie further from one edge or both than is given, and one just inside the true gap may be missed. The edges' error also passes into the formation energies of charged states, and of those with a shallow or localised carrier."]}, "run_times": {"this_property": ["Our DFT code, r²SCAN single point (8 atoms, 75 k-points): 3 s on 4 vCPUs (Intel Xeon 6975P-C).", "Our DFT code, HSE06 single point with band energies (8 atoms, 32 k-points, bands at 1 k-point): 23 s on 16 vCPUs (AMD EPYC).", "Our DFT code, r²SCAN single point with band energies (8 atoms, 5×5×5 k-mesh, bands at 4 k-points): 10 s on 4 vCPUs (AMD EPYC).", "Our DFT code, r²SCAN DFPT Γ-point phonons, permittivity and Born charges with their ground state (8 atoms, 75 k-points, further k-points of its own for the field's response): 20 s on 16 vCPUs (AMD EPYC).", "pydefect, finite-size charge corrections, 18 runs: 2 to 3 s each on 4 vCPUs (AMD EPYC), summing to 50 s.", "Its runs, timed or not, include those on the perfect crystal, and any on an element, but not those behind its hull of competing phases."]}}